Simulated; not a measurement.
{"property": "capture of carriers at a defect's level", "host": "hexagonal La₂O₃", "formula": "La2O3", "space_group": "P-3m1", "defect": "Sb on a site of La", "symbol": "Sb_La", "level": "(-1/-2)", "method": "Every value is calculated by DFT, and not measured, in our plane-wave PAW DFT code. Each is under its method's name: the screened hybrid HSE06; DD-r²SCAN, which is r²SCAN with a share of 1/ε∞ = 0.225 of unscreened exact exchange; the middle-range hybrid HISS; or plain r²SCAN, whose gap is too narrow. The cell has 120 sites, on r²SCAN's lattice, with one mean-value k-point and smooth cutoffs centred on 510 eV (HSE06 and HISS) and 540 eV (DD-r²SCAN and r²SCAN). Each charge's start came from a search of many sites, shapes and spins in r²SCAN and HSE06. HSE06 relaxed those starts. To find two states that a downhill path joins, one charge's structure is then given the other charge and relaxed. Each method relaxed both states at those spins, and followed each along the line through the minima, with closed shells kept unpolarised. Lower electronic states were searched for at both minima's structures, and not at the other points. The points take a looser SCF tolerance than the default, which moved a test's energy by under 0.2 meV. Where the carrier leaves its orbital on the defect, the difference of the two curves is extended as a straight line. Levels have Kumagai and Oba's correction (Phys. Rev. B 89, 195205), and count from that method's own band edges. The ions beyond the cell are added, as a second vibration that a point charge displaces, to the relaxation energies, Huang–Rhys factors, light, barriers and cross-sections. Cross-sections follow Alkauskas, Yan and Van de Walle (Phys. Rev. B 90, 075202), on each method's anharmonic curves. All take HSE06's electron–phonon coupling with the bands within 26 meV of the edge, uncorrected for the cell's charge, and a point charge's Sommerfeld factor at HSE06's harmonic mean mass. That analysis is by our own code. There is no spin–orbit coupling, dispersion term, vibrational entropy or narrowing of the gap by vibrations.", "lab_check": {"result": "This kind missed most of the marks that were set before it was compared with measurements. Only its levels passed. The figures are HSE06's, mostly for Si, Ge and GaN, and no gate oxide or silicon nitride was checked.", "levels": "Passed in HSE06 and DD-r²SCAN, and missed in the other two. 55 of 57 were found, and missed by 0.13 eV on average (10% of the gap), and by up to 0.67. DD-r²SCAN's missed by 0.13, HISS's by 0.18 and r²SCAN's by 0.28. Differences within a host missed by 0.14 eV, which is 90% of their mean size, though those over 0.2 eV had the right sign in 93% of pairs. The only three in oxides (Ga₂O₃ and ZnO) were all about 0.4 eV too shallow (34 to 71% of their depth). HSE06's gaps of GaN and AlN are 8% too narrow, and the other hybrids' 5 to 16% too wide. Oxides' gaps may be further off.", "relaxation_energies": "Missed. 20 were too large by 0.17 eV on average (53% of the measured mean), as an offset and not a factor, and the other hybrids' were larger still. In GaN about 0.07 eV of that comes from how the measured ones are defined. Changes within a host were good to 28%, and those over 0.1 eV had the right sign in 96% of pairs. Ten phonon energies were 37% too low, largely as they leave out the ions beyond the cell.", "light": "Missed. All 16 energies were too low, by 0.45 eV on average (17%; DD-r²SCAN's missed by 12% and HISS's by 11%) and by up to 1.3 in ZnO, though changes over 0.2 eV within a host all had the right sign. Ten widths in GaN were within 11% on average, but their order was unreliable.", "cross_sections": "Missed badly. 30 of 44 got a value. The 16 that release under three times their relaxation energy were off by a median factor of 10, and by up to 10⁵. The other 14 were off by a median factor of about 6,000, and by up to 10¹⁰ or more, nearly all too low, as were all 7 at attractive centres.", "barriers": "Missed. The cross-sections' own had a value for only 11, which missed by 0.02 eV on average, or as much as their size. Of the 16 classical barriers on the curves, 8 were under 0.1 eV, and the rest were 0.12 to 2.3 eV. So a high barrier or a small cross-section here doesn't show that the real capture is slow."}, "known_error": "A random sample, of 69 levels of 25 defects, was repeated in HSE06 in a cell about twice as large, at one k-point. In gaps over 2 eV the levels moved by 0.3% of the gap on average, the relaxation energies by 1.5% of their mean and the barriers by 5% of theirs. In narrower gaps those were 1.3%, 7% and 27%, the last mostly in a few cases. Cross-sections typically moved under twofold, but at worst by over 10⁵ (in Ge). By the later, fuller set of those repeats, about one in nine distances between the minima, and one in seven Huang–Rhys factors, moved by 10% or more. Searching 26 crossings in all coordinates changed their barriers by about 20% of their mean, and lowered 5 by over 0.1 eV. In a small cell, VASP's HSE06 repeated 172 sums of the two relaxation energies to 0.3% of their mean in the wider gaps, and to 0.5% in the narrower. In one more it ended in another electronic state, and was 55% higher. A barrier that rests on an extended curve is rough. Searching 47 defects again, with three times the random moves, found a state that was over 0.1 eV lower at 5 of their 154 stable charges (3%), all in oxides.", "definitions": "Q is the mass-weighted distance along the straight line from the higher charge's minimum (x = 0) to the lower's (x = 1). A charge's relaxation energy is its energy at the other's structure above its own minimum. Its phonon energy is from the cell's curvature along Q about that minimum, and its Huang–Rhys factor counts the phonons in its relaxation. A barrier on the curves is the least classical energy at which the two states meet, with the carrier at its band's edge. Tunnelling or a crossing off the line can make a real activation energy far lower, and a repulsive centre's field adds to it. Marcus's is (released − λ)²/4λ, for the mean relaxation energy λ, where the two are within twofold. A capture is inverted if it releases more than the final charge's relaxation energy. Light's energies are vertical ones, between the level and that band's edge. They're given where they lie in the gap and both charges keep the carrier on the defect, and don't show that it glows. A width is at half height, for a Gaussian. It takes one vibration along the line for all those in the cell, and so is narrower than they would give wherever soft and stiff ones both take part. A cross-section is for direct capture by many phonons alone, into one final structure, and is the coefficient over √(3kT/m), with the density-of-states mass. It leaves out capture through excited or hydrogen-like states, other vibrations, Auger capture and light, so a real one can be far larger. The carrier is taken to be in its band, though many oxides trap holes by themselves. A host's atom between the sites, with an empty site beside it, has sometimes just swung aside by about 1 Å, with its bonds whole. A small v is a vacancy.", "notes_with_values_in_HSE06_unless_they_name_another_method": ["In this host HSE06 traps a hole with no defect, about 0.29 eV from its band's edge. So a defect binds one only by as much as its level is deeper than that.", "Some of these results are doubtful; see the notes after them."], "band_gap_eV": {"HSE06": 5.24, "DD-r²SCAN": 6.03, "HISS": 5.89, "r²SCAN": 4.23}, "level_above_valence_band_eV": {"HSE06": 3.2, "DD-r²SCAN": 3.73, "HISS": 3.77, "r²SCAN": 2.71}, "distance_between_the_minima_u½Å": {"HSE06": 3.78, "DD-r²SCAN": 3.73, "HISS": 3.73, "r²SCAN": 6.69}, "longest_move_of_an_atom_Å": {"HSE06": 0.21, "DD-r²SCAN": 0.25, "HISS": 0.22, "r²SCAN": 1.01}, "part_of_each_relaxation_energy_from_ions_beyond_the_cell_eV": 0.31, "states": [{"charge": -1, "net_spin_μB": 1, "structure_in_HSE06": "One Sb lies 0.62 Å from a 7-fold site of La, with 3 O at 2.08 to 2.20 Å. Of the host's other atoms, these have drawn together: La–O from 3.68 to 2.68 Å and La–O from 3.68 to 2.62 Å. Of the host's other atoms, these have drawn apart: La–O from 2.45 to 3.61 Å.", "relaxation_energy_eV": {"HSE06": 0.98, "DD-r²SCAN": 1.01, "HISS": 1.04, "r²SCAN": 1.05}, "phonon_energy_meV": {"HSE06": 19, "DD-r²SCAN": 20, "HISS": 21, "r²SCAN": 20}, "Huang_Rhys_factor": {"HSE06": 39.0, "DD-r²SCAN": 40.0, "HISS": 40.0, "r²SCAN": 42.0}}, {"charge": -2, "net_spin_μB": 0, "structure_in_HSE06": "One O lies between the sites, with 1 Sb at 2.17 Å, 3 La at 2.34 to 2.44 Å and 3 O at 2.77 to 3.01 Å. One O lies between the sites, with 4 La at 2.33 to 2.58 Å and 3 O at 2.89 to 2.91 Å. One Sb lies 0.81 Å from a 7-fold site of La, with 3 O at 2.14 to 2.31 Å. A 4-fold site of O is empty, 1.18 Å from the O, 3.63 Å from the O and 2.01 Å from the Sb. A 4-fold site of O is empty, 3.87 Å from the O, 1.00 Å from the O and 2.58 Å from the Sb. The two empty sites are 2.89 Å apart.", "relaxation_energy_eV": {"HSE06": 1.09, "DD-r²SCAN": 1.15, "HISS": 1.16, "r²SCAN": 1.32}, "phonon_energy_meV": {"HSE06": 22, "DD-r²SCAN": 24, "HISS": 24, "r²SCAN": 24}, "Huang_Rhys_factor": {"HSE06": 40.0, "DD-r²SCAN": 41.0, "HISS": 41.0, "r²SCAN": 46.0}}], "electron_capture": {"reaction": "Sb_La(-1) + e⁻ → Sb_La(-2)", "centre": "repulsive", "energy_released_eV": {"HSE06": 2.04, "DD-r²SCAN": 2.3, "HISS": 2.12, "r²SCAN": 1.52}, "barrier_rests_on_an_extended_curve_in": "DD-r²SCAN", "barrier_on_the_curves_eV": {"r²SCAN": 0.02}, "Marcus's_barrier_eV": {"HSE06": 0.24, "DD-r²SCAN": 0.35, "HISS": 0.24, "r²SCAN": 0.02}, "emitted_light_eV": {"HSE06": 0.95, "DD-r²SCAN": 1.15, "HISS": 0.96, "r²SCAN": 0.19}, "its_width_at_0_K_eV": {"HSE06": 0.45, "DD-r²SCAN": 0.46, "HISS": 0.46}, "absorbed_light_that_frees_the_carrier_eV": {"HSE06": 3.02, "DD-r²SCAN": 3.31, "HISS": 3.16, "r²SCAN": 2.57}, "doubts_on_the_cross_section": "With the coupling at Sb_La(-1) instead, HSE06 gives 2.4e-19 cm².", "direct_multiphonon_cross_section_at_300_K_cm²": {"HSE06": 3.5e-18, "DD-r²SCAN": 4.2e-19, "HISS": 4.1e-18}, "its_range_among_the_hybrids_in_decades": 1.0, "in_HSE06": {"coupling_eV_per_u½Å": 0.021, "coupling_taken_at": "Sb_La(-2)", "Sommerfeld_factor_at_300_K": 0.052, "coefficient_at_300_K_cm³_per_s": 4e-11, "cross_section_cm²": {"150 K": 1.9e-19, "450 K": 2e-17}, "its_activation_energy_near_300_K_eV": 0.12}}, "hole_capture": {"reaction": "Sb_La(-2) + h⁺ → Sb_La(-1)", "centre": "attractive", "energy_released_eV": {"HSE06": 3.2, "DD-r²SCAN": 3.73, "HISS": 3.77, "r²SCAN": 2.71}, "barrier_on_the_curves_eV": {"DD-r²SCAN": "over 2.5", "HISS": "over 2.5"}, "Marcus's_barrier_eV": {"HSE06": 1.14, "DD-r²SCAN": 1.62, "HISS": 1.62, "r²SCAN": 0.49}, "emitted_light_eV": {"HSE06": 2.22, "DD-r²SCAN": 2.72, "HISS": 2.73, "r²SCAN": 1.66}, "its_width_at_0_K_eV": {"HSE06": 0.42, "DD-r²SCAN": 0.43, "HISS": 0.43, "r²SCAN": 0.37}, "absorbed_light_that_frees_the_carrier_eV": {"HSE06": 4.29, "DD-r²SCAN": 4.88, "HISS": 4.93, "r²SCAN": 4.03}, "doubts_on_the_cross_section": "In HSE06 the capture releases over three times its relaxation energy, where one vibration gives far too little, and other routes usually take over. An attractive centre often captures much faster through its hydrogen-like states.", "direct_multiphonon_cross_section_at_300_K_cm²": {"HSE06": "under 1e-24", "DD-r²SCAN": "under 1e-24", "HISS": "under 1e-24"}, "in_HSE06": {"coupling_eV_per_u½Å": 0.0049, "coupling_taken_at": "Sb_La(-1)", "Sommerfeld_factor_at_300_K": 17.0}}, "agreement_between_methods": {"the_level_lies": {"in the gap's upper half": "HSE06, DD-r²SCAN, HISS and r²SCAN"}, "the_lower_barrier_on_the_curves_is": {"the electron's": "HSE06, DD-r²SCAN, HISS and r²SCAN"}, "the_electron's_capture_is": {"inverted": "HSE06, DD-r²SCAN, HISS and r²SCAN"}, "the_hole's_capture_is": {"inverted": "HSE06, DD-r²SCAN, HISS and r²SCAN"}, "range_of_λ_among_the_hybrids_as_percent_of_its_mean": 6}, "atoms_in_HSE06": {"orbital_that_takes_the_carrier": "By Löwdin's projections at x = 0.5 and one k-point, which can make like atoms differ, it has 56% on Sb1 (mostly p) and 5% on La5 (mostly d), and 1% on the half of the atoms that is furthest from the defect.", "bonds_and_near_distances_that_change_most_Å_from_-1_to_-2": ["O1–La6 2.874 → 2.675", "La2–O2 2.621 → 2.445", "O8–La3 2.949 → 3.081", "La4–O9 2.965 → 3.080", "O3–Sb1 2.197 → 2.307", "O1–La3 2.901 → 2.796"], "columns": "atom | place at x = 0, in Å from the defect's middle | move to x = 1, in Å | moments at x = 0 and 1, in μB | Bader charges likewise", "nearest_atoms": ["Sb1 | 0.00 0.00 0.00 | -0.19 -0.04 -0.07 | 0.50 0.00 | 1.27 0.71", "O1 | -1.26 -1.05 1.27 | -0.18 -0.06 0.04 | 0.05 0.00 | -1.40 -1.40", "O2 | -1.51 1.46 0.25 | -0.09 0.07 0.18 | 0.07 0.00 | -1.39 -1.39", "O3 | 0.54 -1.99 -0.75 | 0.02 -0.14 0.07 | 0.06 0.00 | -1.39 -1.40", "O4 | 2.61 1.45 -0.87 | 0.02 0.02 -0.03 | 0.00 0.00 | -1.38 -1.38", "O6 | 0.73 2.95 1.59 | 0.03 0.04 0.00 | 0.01 0.00 | -1.44 -1.44", "O7 | 0.57 0.28 -3.44 | 0.04 0.00 -0.08 | 0.03 0.00 | -1.41 -1.41", "La1 | -1.45 -3.21 -0.10 | -0.04 0.00 -0.01 | 0.01 0.00 | 2.13 2.11", "La2 | -1.39 1.50 2.87 | 0.02 -0.02 -0.01 | 0.02 0.00 | 2.14 2.13", "La3 | -3.53 0.24 -0.01 | 0.02 -0.04 -0.04 | 0.03 0.00 | 2.12 2.08", "La4 | 0.54 -2.05 -3.20 | -0.02 0.01 0.09 | 0.02 0.00 | 2.13 2.12", "La5 | -1.45 1.42 -3.36 | 0.01 -0.07 0.05 | 0.05 0.00 | 2.11 2.09", "O8 | -3.71 2.72 1.57 | -0.08 0.07 0.03 | 0.00 0.00 | -1.45 -1.44", "La6 | -3.38 -2.05 2.93 | 0.02 0.02 -0.01 | 0.00 0.00 | 2.12 2.12", "O9 | 2.81 -1.02 -4.80 | 0.04 0.01 -0.03 | 0.00 0.00 | -1.45 -1.45"]}, "curves_in_HSE06": {"columns": "x | Q in u½Å | the cell's energy in eV above its own minimum, of Sb_La(-1) | of Sb_La(-2). Brackets mark a point that the curve leaves out, as one charge's electrons are changing their state there or before it, and a dash one that wasn't obtained.", "points": ["-2.15 | -8.13 | 2.524 | –", "-1.53 | -5.80 | 1.378 | (3.692)", "-0.98 | -3.71 | 0.587 | (2.647)", "0.00 | 0.00 | 0.000 | 0.780", "0.25 | 0.95 | 0.041 | 0.450", "0.50 | 1.89 | 0.165 | 0.205", "0.75 | 2.84 | 0.374 | 0.052", "1.00 | 3.78 | 0.671 | 0.000", "1.41 | 5.34 | 1.355 | 0.148", "1.83 | 6.91 | 2.296 | 0.609", "2.24 | 8.48 | 3.508 | 1.407", "2.67 | 10.12 | (5.052) | 2.606"]}, "host_crystal": {"primitive_cell_Å": ["3.9352 0.0000 0.0000", "-1.9676 3.4080 0.0000", "0.0000 0.0000 6.1270"], "supercell_matrix": [[2, 4, 0], [2, -2, 0], [-1, -2, -2]], "nearest_image_Å": 13.6, "means_over_directions_in_r²SCAN": {"optical_permittivity": 4.45, "static_permittivity": 26.2, "mean_longitudinal_optical_phonon_meV": 64}, "masses_of_one_band_and_valley_in_HSE06": {"electron": {"density_of_states": 1.0, "harmonic_mean": 1.0}, "hole": {"density_of_states": 2.3, "harmonic_mean": 1.9}}}, "notes_on_the_results": {"notes_with_values_in_HSE06_unless_they_name_another_method": ["This Sb_La(-1) lies 0.11 eV above the lowest that was found at that charge, and so is metastable. The level between the two charges' lowest states is at 3.31 eV from the valence band's edge.", "Sb_La(-1) is never the lowest charge (a negative U), by at least 0.63 eV: 0 and -2 are equal at 3.94 eV from the valence band's edge.", "In r²SCAN an atom ended over 0.25 Å from its start, so the values are for another structure than HSE06's.", "In r²SCAN an atom moves by over 0.6 Å, so one straight vibration describes the change only roughly."]}, "run_times": ["HSE06 relaxation and search for lower electronic states in our DFT code, 4 runs (120 atoms): 21 to 29 s each on one H100.", "HSE06 in our DFT code: both charges' relaxations, the points of both curves, and the searches for lower electronic states (120 atoms): 218 s on one H100.", "HSE06 relaxation of the perfect supercell, and band edges in the primitive cell, in our DFT code (120 atoms): 19 s on one H200.", "HSE06 electron–phonon couplings with the band edges in our DFT code (120 atoms): 190 s on one H100.", "DD-r²SCAN in our DFT code: both charges' relaxations, the points of both curves, and the searches for lower electronic states (120 atoms): 207 s on one H100.", "DD-r²SCAN relaxation of the perfect supercell, and band edges in the primitive cell, in our DFT code (120 atoms): 19 s on one H200.", "HISS in our DFT code: both charges' relaxations, the points of both curves, and the searches for lower electronic states (120 atoms): 297 s on one H100.", "HISS relaxation of the perfect supercell, and band edges in the primitive cell, in our DFT code (120 atoms): 31 s on one H200.", "r²SCAN in our DFT code: both charges' relaxations, the points of both curves, and the searches for lower electronic states (120 atoms): 1,385 s on 32 vCPUs (AMD EPYC 9755).", "r²SCAN relaxation of the perfect supercell, and band edges in the primitive cell, in our DFT code (120 atoms): 18 s on 32 vCPUs (AMD EPYC)."]}